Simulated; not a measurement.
{"formula": "MnP2O6", "space_group": "C2/c", "property": "dielectric response", "method": {"name": "r²SCAN+U (U = 1.7 eV on Mn) finite displacements for the vibrations and the Born charges, by forces and Berry phases, and HSE06 perturbation theory for the electronic permittivity, at 0 K, in its magnetic order", "program": "dft", "known_error": "In our tests of this method on magnetic insulators in which HSE06 gave a value, most of them with a U, the electronic permittivity was typically 5% from the measured one (12 crystals, whose mean errors reached 10%), and the static one typically 7% (15, many measured at room temperature, whose mean errors reached 21%)."}, "notes": ["Perturbation theory here doesn't take r²SCAN with spin, so the electronic permittivity is HSE06's, on the same structure.", "The indices and the reflectance, at normal incidence, hold well below the gap and above the vibrations, and the polarisability is by Clausius and Mossotti's relation. A single permittivity is a mean over directions, and the single index and the reflectance follow from the mean electronic permittivity. The principal indices are listed lowest first, and the birefringence is their spread.", "Tensors have x along a and y in the plane of a and b, and a Born tensor is that of the atom at its site's listed position, with a row for each direction of the field. An element's sites are numbered in the structure's order.", "The listed frequencies are harmonic, at Γ and transverse, with each degenerate set given once. Stability away from Γ wasn't calculated.", "The remaining notes are on the crystal's structure and ground state.", "A crystal with this formula and space group has been made, but this one began from another, predicted structure, and needn't have the same arrangement of atoms.", "In our tests on oxides of divalent Mn or Ni, the gap in r²SCAN with a U was mostly too narrow, by up to 1.8 eV.", "r²SCAN+U can choose the wrong magnetic order, or give one to a crystal that really has none."], "structure": {"cell": {"a": 10.005, "b": 9.15, "c": 4.985, "beta": 106.95}, "sites": [["Mn", "4e", 0, 0.122, 0.25], ["P", "8f", 0.2146, 0.4128, 0.2371], ["O", "8f", 0.1293, 0.0707, 0.6691], ["O", "8f", 0.1508, 0.4964, 0.4551], ["O", "8f", 0.1531, 0.2643, 0.1956]], "relaxed_in": "r²SCAN+U (U = 1.7 eV on Mn)", "starting_structure": "a calculated one from the Alexandria database"}, "values": {"static_permittivity": 6.35, "electronic_permittivity": 2.64, "ionic_permittivity": 3.71, "refractive_index": 1.63, "principal_refractive_indices": [1.616, 1.625, 1.636], "birefringence": 0.019, "reflectance_below_the_gap": 0.057, "electronic_polarisability_Å3_per_formula_unit": 9.22, "static_permittivity_tensor": [[5.31, 0, -0.38], [0, 6.34, 0], [-0.38, 0, 7.41]], "electronic_permittivity_tensor": [[2.63, 0, 0.01], [0, 2.68, 0], [0.01, 0, 2.63]], "born_charges_e": [{"site": "Mn", "mean": 2.5, "tensor": [[2.79, 0, 0.25], [0, 2.52, 0], [0.2, 0, 2.2]]}, {"site": "P", "mean": 3.72, "tensor": [[3.29, 0.55, -0.24], [-0.02, 3.74, 0.05], [-0.18, 0.08, 4.13]]}, {"site": "O1", "mean": -1.61, "tensor": [[-1.99, -0.37, -0.36], [-0.21, -1.28, 0.12], [-0.33, 0.1, -1.56]]}, {"site": "O2", "mean": -1.78, "tensor": [[-1.23, 0.34, 0.45], [0.27, -1.55, -0.98], [0.4, -1.16, -2.57]]}, {"site": "O3", "mean": -1.58, "tensor": [[-1.46, -0.71, 0.02], [-0.65, -2.17, -0.06], [0.01, -0.11, -1.1]]}], "infrared_active_frequencies_cm-1": [88, 115, 145, 213, 219, 257, 307, 318, 362, 363, 370, 449, 468, 513, 550, 557, 693, 771, 875, 1035, 1055, 1117, 1252, 1258], "permittivity_that_each_adds": [0.14, 0.38, 0.32, 0.11, 0.3, 0.55, 0.06, 0.08, 0.02, 0.03, 0.0, 0.8, 0.02, 0.17, 0.01, 0.02, 0.05, 0.0, 0.3, 0.09, 0.01, 0.08, 0.09, 0.08], "other_optical_frequencies_cm-1": [84, 87, 133, 134, 158, 185, 187, 243, 270, 298, 340, 344, 350, 369, 454, 475, 554, 558, 561, 717, 774, 877, 1044, 1064, 1168, 1236, 1241], "highest_polar_longitudinal_frequency_cm-1": 1336}, "measured": ["Measured on Mn(PO3)2 (amorphous): refractive index 1.577 (at 546.06 nm, melt-quenched glass)."], "ground_state": {"method": "r²SCAN+U", "program": "dft", "energy_above_hull_meV_per_atom": 0, "magnetic_order": "antiferromagnetic"}, "notes_on_the_results": {"notes": ["Of the 3.71 that the ions add to the mean permittivity, 0.80 comes from the vibration at 449 cm⁻¹ (kinetic energy 58% O and 41% P), 0.55 from that at 257 cm⁻¹ (50% O and 47% Mn) and 0.38 from that at 115 cm⁻¹ (61% O, 27% Mn and 12% P). The lowest vibration that adds 0.1 or more is at 88 cm⁻¹ (88% O), and adds 0.14. The polar vibrations' mean frequency, weighted by what each adds and taken over inverse squares, is 207 cm⁻¹.", "The lowest optical vibration's kinetic energy is 64% O and 33% P, and the highest one's 57% O and 43% P.", "The structure's symmetry forbids piezoelectricity.", "For comparison, the crystal was relaxed again and calculated wholly in PBEsol, with a U of 3.9 eV on Mn. Its volume there is 0.8% larger. Its gap on the k-mesh is then 4.35 eV. That gives a mean electronic permittivity of 2.86 and a static one of 6.82, with the lowest vibration at 79 cm⁻¹. That relaxation, and any run in PBEsol with phonons or Berry phases, count in this record's times, but not in its values."]}, "run_times": {"this_property": ["r²SCAN+U finite-difference Γ-point phonons with their ground state (36 atoms, 24 k-points, spin-polarised): 12 min on 16 vCPUs (Intel Xeon).", "r²SCAN+U single point with Berry-phase polarisation, 28 runs (36 atoms, 45 k-points, spin-polarised): 17 to 80 s each on 16 vCPUs (Intel Xeon), summing to 24 min.", "HSE06 single point (36 atoms, 6 k-points, spin-polarised): 31 s on 16 vCPUs (Intel Xeon).", "HSE06 DFPT permittivity and Born charges with their ground state (36 atoms, 6 k-points, spin-polarised): 9.3 min on 32 vCPUs (Intel Xeon).", "PBEsol+U single point (36 atoms, 24 k-points, spin-polarised): 30 s on 4 vCPUs (Intel Xeon).", "PBEsol+U single point (36 atoms, 96 k-points, spin-polarised): 43 s on 16 vCPUs (Intel Xeon).", "PBEsol+U relaxation (36 atoms, 24 k-points, spin-polarised, 7 steps): 21 s on 16 vCPUs (Intel Xeon).", "PBEsol+U single point with band energies, 2 runs (36 atoms, 96 k-points, spin-polarised): 35 s (bands at 20 k-points) and 38 s (bands at 80 k-points) on 16 vCPUs (Intel Xeon).", "PBEsol+U DFPT Γ-point phonons, permittivity and Born charges with their ground state (36 atoms, 24 k-points, further k-points of its own for the field's response, spin-polarised): 4.8 min on 16 vCPUs (Intel Xeon).", "Together these used 17 vCPU-hours."]}}